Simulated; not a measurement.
{"formula": "Cs3PbBi2", "space_group": "Ibam", "property": "relaxed structure and formation energy", "method": {"name": "r²SCAN+rVV10", "program": "our DFT code"}, "notes": ["The values with spin–orbit coupling rest on a further run, with no atom moved. All the others leave it out. In our tests on six compounds, our DFT code and VASP differed by 0.01 eV per atom on average in the coupling's effect on the formation energy.", "The hull is built from a list of measured and predicted phases of these elements, in the same method. Most of those were relaxed by a learned potential and then loosely by DFT, which in a few left the potential's cell as it was.", "Without spin–orbit coupling, which lowers free atoms of Tl, Pb, Bi and Po, the cohesive energy is too high.", "The states at the Fermi level are averaged over about 0.1 eV.", "A label such as Cs1 counts that element's sites, in the structure's order.", "The formation energy is relative to bcc Cs, fcc Pb and rhombohedral Bi.", "Our list of phases has no other structure of this formula, so none was compared."], "values": {"formation_energy_eV_per_atom": -0.443, "energy_above_hull_meV_per_atom": 84, "cohesive_energy_eV_per_atom": 2.2, "band_gap_eV": 0.0, "states_at_fermi_level_per_eV_per_atom": 0.51, "unenhanced_sommerfeld_coefficient_mJ_per_K2_per_mol_of_atoms": 1.2, "density_g_per_cm3": 5.65, "volume_Å3_per_atom": 50.18, "magnetic_order": "none", "formation_energy_with_spin_orbit_eV_per_atom": -0.46, "band_gap_with_spin_orbit_eV": 0.0, "states_at_fermi_level_with_spin_orbit_per_eV_per_atom": 0.48, "dimensions_of_bonding": 3, "is_polar": false, "nearest_neighbours_Å": {"Pb–Bi": 3.17, "Cs–Bi": 3.85}, "neighbours": {"Cs1": "4 Bi at 3.85 Å and 6 Cs (2 at 3.93 and 4 at 4.32 Å)", "Cs2": "4 Bi (1 at 3.87, 1 at 3.89 and 2 at 4.08 Å), 2 Pb at 4.01 Å and 4 Cs (2 at 4.32 and 2 at 4.80 Å) [1 more Bi at 4.67 Å]", "Pb": "4 Bi at 3.17 Å, 2 Pb at 3.93 Å and 4 Cs at 4.01 Å [2 more Cs at 4.53 Å]", "Bi": "2 Pb at 3.17 Å (77° apart) and 6 Cs at 3.85 to 4.08 Å [1 more Cs at 4.67 Å]"}, "lowest_mixture_of_other_formulas": [{"formula": "Cs2PbBi", "space_group": "Pbcm", "share_of_atoms": 0.667, "formation_energy_eV_per_atom": -0.521, "structure_is_by_analogy": true}, {"formula": "CsBi", "space_group": "P2_1/c", "share_of_atoms": 0.333, "formation_energy_eV_per_atom": -0.541, "structure_is_from": "the Materials Project"}], "energy_above_that_mixture_meV_per_atom": 84}, "structure": {"cell": {"a": 9.061, "b": 16.926, "c": 7.852}, "sites": [["Cs", "4a", 0, 0, 0.25], ["Cs", "8j", 0.2178, 0.3298, 0], ["Pb", "4b", 0.5, 0, 0.25], ["Bi", "8j", 0.1918, 0.6051, 0]], "relaxed_in": "r²SCAN+rVV10", "before_relaxation": {"source": "a calculated one from the Alexandria database", "space_group": "Ibam", "cell": {"a": 9.424, "b": 17.3, "c": 8.003}, "sites": [["Cs", "4a", 0, 0, 0.25], ["Cs", "8j", 0.1964, 0.3248, 0], ["Pb", "4b", 0.5, 0, 0.25], ["Bi", "8j", 0.1931, 0.6008, 0]]}}, "notes_on_the_results": {"notes": ["DFT reaches this structure both by itself and after a learned potential has taken the relaxation's first steps. No distortion of lower symmetry was looked for, except any that an order of spins or orbitals brings, so the crystal may be unstable against one.", "The relaxed crystal is itself among the listed phases, one from Alexandria.", "No lower state came from starting with parallel or opposed spins. The first, coarse run had moments, which died in the relaxation."], "on_the_method": {"known_error": "On compounds with a large volume per atom in our tests, it missed measured formation enthalpies by 0.06 eV per atom and volumes by 1.7% on average. Its competing phases and elements may have used any of our builds. Put on one zero, their energies agreed within 0.13 meV per atom in nine of ten, but about one magnetic run in fifty ended in another state."}}, "run_times": {"relaxation_and_ground_state": ["The learned potential PET-MAD, first guess at the structure, which DFT may not use (12 atoms): 15 s on 4 vCPUs (AMD EPYC).", "Our DFT code, r²SCAN+rVV10 single point, 3 runs (12 atoms): from 17 s (72 k-points, light settings) to 91 s (16 k-points, spin-polarised) on 4 vCPUs (Intel Xeon), summing to 2.8 min.", "Our DFT code, r²SCAN+rVV10 single point, 7 runs (spin-polarised, light settings): from 16 s (12 atoms, 72 k-points) to 31 s (24 atoms, 36 k-points) on 16 vCPUs (Intel Xeon), summing to 2.5 min.", "Our DFT code, r²SCAN+rVV10 relaxation, 4 runs (12 atoms): from 20 s (147 k-points, 2 steps) to 2.0 min (72 k-points, spin-polarised, 8 steps) on 16 vCPUs (Intel Xeon), summing to 3.9 min.", "Our DFT code, r²SCAN+rVV10 single point with band energies (12 atoms, 75 k-points, bands at 90 k-points): 26 s on 16 vCPUs (Intel Xeon).", "Our DFT code, r²SCAN+rVV10 single point with density of states (12 atoms, 32 k-points, 256-point k-mesh for the density of states): 28 s on 16 vCPUs (Intel Xeon).", "Our DFT code, r²SCAN+rVV10+SOC single point with density of states (12 atoms, 32 k-points, 256-point k-mesh for the density of states): 62 s on 16 vCPUs (Intel Xeon).", "Together these used 2.4 vCPU-hours."]}}